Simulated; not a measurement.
{"formula": "Y2Ni4ZnGa3", "space_group": "P-4m2", "property": "magnetic moments under pressure", "method": {"name": "r²SCAN, from cells of slightly less and more volume with the shape and atoms relaxed, at 0 K", "program": "dft", "known_error": "In our tests of r²SCAN on three strongly magnetic metals, the net moment's fall with pressure was within 12% of the measured one in two of them, but three times too small in YFe₂, and in 29 crystals whose d ln m/d ln V was 1 or more, another meta-GGA found no magnetic order in half, and typically differed by a factor of two in the rest."}, "caution": "The crystal's structure or ground state is in some doubt; see the notes after the results.", "structure": {"cell": {"a": 3.97, "c": 10.113}, "sites": [["Y", "2g", 0, 0.5, 0.2496], ["Ni", "1a", 0, 0, 0], ["Ni", "1b", 0.5, 0.5, 0], ["Ni", "2g", 0, 0.5, 0.6381], ["Zn", "1c", 0.5, 0.5, 0.5], ["Ga", "1d", 0, 0, 0.5], ["Ga", "2g", 0, 0.5, 0.872]], "relaxed_in": "r²SCAN", "starting_structure": "a calculated one from the Alexandria database"}, "values": {"log_moment_slope_with_log_volume": 4.61, "hydrostatic_bulk_modulus_GPa": 117}, "ground_state": {"method": "r²SCAN", "program": "dft", "energy_above_hull_meV_per_atom": 30, "magnetic_order": "antiferromagnetic", "kind_of_order_is_decided_in_this_method": false}, "notes_on_the_results": {"notes": ["With 2% less and more volume (steps of 0.02 in ln V), and the shape and atoms relaxed, in the same magnetic order, the pressure changes by +2.42 and −2.24 GPa, which is a bulk modulus of 117 GPa. Each 1% of volume changes a by 0.48% and c by 0.03%.", "The integral of the spin density's size, which is 0.07 μB per atom, changes by −10.25% when squeezed and by +8.19% when stretched, so d ln m/d ln V is 4.61.", "The remaining notes are on the crystal's structure and ground state.", "The magnetic order is undecided, since the lowest states are too close to rank with confidence. DFT often gives a metal weak moments that the real one lacks, so this one's may not be real."]}, "run_times": {"this_property": ["r²SCAN relaxation in a fixed cell, 7 runs (20 atoms, 324 k-points, spin-polarised): from 41 s (1 step) to 89 s (3 steps) on 16 vCPUs (AMD EPYC), summing to 7.7 min."]}}